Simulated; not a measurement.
{"formula": "MnCrV4O12", "space_group": "P1", "property": "phonon spectrum", "method": {"name": "harmonic phonons by finite displacements in r²SCAN+U", "program": "The DFT code for the forces and phonopy 4.13 for the interpolation, with our own scripts for the force constants and sums", "known_error": "In our tests of r²SCAN on magnetic insulators, mostly with a U, the highest optical frequency at Γ, without any longitudinal shift, was typically 1% from the measured one and at worst 35% (17 crystals), and the entropy, which lacks the spins' part, up to 22% too low (4)."}, "notes": ["The force constants are from frozen waves at 8 distinct wavevectors, on a superlattice that is at least 11 Å across. The softest waves were calculated again with more k-points.", "The sums over the modes are given whether or not the crystal survives to each temperature, and leave out anharmonicity, thermal expansion and the spins' part.", "An instability between the calculated wavevectors could be missed, as could a weak one to a uniform strain.", "The Debye temperature is that of a Debye spectrum with the same mean frequency, and can lie far from the usual one, which rests on the sound waves.", "Wavevectors q are in the reciprocal axes of the conventional cell.", "The remaining notes are on the crystal's structure and ground state.", "In our tests on oxides, the gap in r²SCAN with a U missed measured ones by 0.5 eV on average, and was about as often too wide as too narrow.", "r²SCAN+U can choose the wrong magnetic order, or give one to a crystal that really has none.", "With a U, an order of the d orbitals can distort a crystal far more than it really does."], "caution": "Some of these results are doubtful; see the notes after them.", "values": {"has_imaginary_modes": false, "highest_frequency_cm-1": 965, "optical_frequencies_at_gamma_cm-1": [81, 86, 94, 109, 125, 142, 147, 153, 173, 179, 191, 200, 203, 216, 223, 226, 238, 255, 267, 278, 290, 298, 308, 320, 334, 342, 348, 356, 365, 372, 385, 392, 401, 412, 445, 456, 520, 532, 606, 664, 668, 715, 743, 782, 797, 813, 842, 882, 890, 928, 935], "frequencies_at_zone_boundary_cm-1": {"q = (0, 1/2, 1/2)": [30, 53, 84, 88, 95, 97, 123, 135, 152, 158, 178, 180, 188, 196, 200, 203, 212, 229, 233, 244, 250, 265, 283, 288, 300, 309, 314, 318, 331, 340, 350, 363, 368, 395, 397, 408, 429, 454, 460, 527, 532, 607, 666, 672, 725, 743, 781, 804, 810, 858, 876, 901, 934, 965], "q = (1/2, 1/2, 0)": [38, 72, 79, 90, 98, 120, 128, 142, 148, 165, 172, 178, 191, 197, 204, 216, 227, 228, 234, 244, 249, 262, 276, 290, 291, 299, 306, 312, 324, 336, 354, 368, 371, 387, 396, 402, 414, 453, 457, 505, 544, 582, 666, 719, 737, 762, 777, 810, 830, 854, 879, 901, 940, 948], "q = (1/2, 0, 1/2)": [40, 60, 74, 102, 106, 121, 123, 136, 155, 161, 169, 180, 185, 192, 202, 212, 223, 229, 236, 239, 251, 264, 271, 283, 291, 299, 308, 320, 333, 343, 348, 367, 374, 388, 399, 405, 430, 451, 465, 506, 543, 581, 658, 730, 740, 758, 786, 825, 843, 856, 874, 881, 930, 951], "q = (0, 0, 1/2)": [54, 59, 70, 74, 81, 113, 117, 122, 130, 141, 164, 169, 175, 189, 203, 216, 219, 226, 237, 239, 259, 267, 277, 286, 305, 308, 311, 321, 324, 342, 359, 368, 378, 389, 398, 408, 427, 449, 458, 525, 528, 606, 665, 671, 738, 743, 782, 808, 812, 847, 882, 916, 924, 949], "q = (1/2, 1/2, 1/2)": [56, 67, 98, 107, 113, 128, 133, 147, 152, 166, 175, 181, 185, 193, 207, 217, 223, 228, 233, 242, 253, 257, 269, 276, 292, 305, 314, 319, 324, 339, 347, 359, 386, 388, 399, 405, 427, 454, 464, 505, 545, 579, 659, 732, 738, 764, 777, 820, 835, 854, 877, 887, 947, 954], "q = (0, 1/2, 0)": [57, 61, 66, 75, 79, 109, 113, 126, 134, 144, 168, 168, 187, 193, 200, 208, 227, 230, 234, 250, 253, 269, 278, 284, 298, 308, 311, 314, 327, 348, 354, 363, 372, 390, 398, 403, 427, 441, 459, 522, 525, 607, 665, 671, 719, 743, 782, 794, 813, 843, 879, 911, 929, 955], "q = (1/2, 0, 0)": [69, 73, 86, 91, 94, 110, 124, 129, 141, 147, 164, 180, 182, 190, 196, 204, 216, 228, 232, 242, 243, 259, 273, 280, 295, 312, 323, 328, 334, 346, 352, 361, 375, 387, 395, 398, 414, 452, 459, 503, 542, 578, 663, 722, 731, 769, 791, 824, 842, 845, 872, 885, 928, 943]}, "dispersion_cm-1": {"(ζ, 0, 0)": {"ζ = 0": [0, 0, 0, 81, 86, 94, 109, 125, 142, 147, 153, 173, 179, 191, 200, 203, 216, 223, 226, 238, 255, 267, 278, 290, 298, 308, 320, 334, 342, 348, 356, 365, 372, 385, 392, 401, 412, 445, 456, 520, 532, 606, 664, 668, 715, 743, 782, 797, 813, 842, 882, 890, 928, 935], "ζ = 1/4*": [33, 47, 68, 86, 104, 109, 119, 131, 137, 148, 154, 167, 181, 189, 194, 201, 216, 225, 235, 237, 249, 257, 280, 289, 296, 316, 320, 329, 335, 348, 355, 364, 375, 382, 393, 399, 414, 450, 457, 514, 532, 594, 663, 711, 721, 751, 783, 803, 827, 842, 880, 889, 928, 940], "ζ = 1/2": [69, 73, 86, 91, 94, 110, 124, 129, 141, 147, 164, 180, 182, 190, 196, 204, 216, 228, 232, 242, 243, 259, 273, 280, 295, 312, 323, 328, 334, 346, 352, 361, 375, 387, 395, 398, 414, 452, 459, 503, 542, 578, 663, 722, 731, 769, 791, 824, 842, 845, 872, 885, 928, 943]}, "(0, ζ, 0)": {"ζ = 0": [0, 0, 0, 81, 86, 94, 109, 125, 142, 147, 153, 173, 179, 191, 200, 203, 216, 223, 226, 238, 255, 267, 278, 290, 298, 308, 320, 334, 342, 348, 356, 365, 372, 385, 392, 401, 412, 445, 456, 520, 532, 606, 664, 668, 715, 743, 782, 797, 813, 842, 882, 890, 928, 935], "ζ = 1/4*": [32, 38, 66, 74, 86, 95, 113, 125, 139, 146, 155, 175, 182, 192, 200, 210, 218, 225, 229, 242, 253, 269, 278, 287, 301, 310, 317, 324, 327, 351, 354, 363, 373, 390, 395, 401, 419, 444, 457, 521, 529, 606, 665, 669, 717, 743, 783, 796, 811, 843, 882, 899, 932, 943], "ζ = 1/2": [57, 61, 66, 75, 79, 109, 113, 126, 134, 144, 168, 168, 187, 193, 200, 208, 227, 230, 234, 250, 253, 269, 278, 284, 298, 308, 311, 314, 327, 348, 354, 363, 372, 390, 398, 403, 427, 441, 459, 522, 525, 607, 665, 671, 719, 743, 782, 794, 813, 843, 879, 911, 929, 955]}, "(0, 0, ζ)": {"ζ = 0": [0, 0, 0, 81, 86, 94, 109, 125, 142, 147, 153, 173, 179, 191, 200, 203, 216, 223, 226, 238, 255, 267, 278, 290, 298, 308, 320, 334, 342, 348, 356, 365, 372, 385, 392, 401, 412, 445, 456, 520, 532, 606, 664, 668, 715, 743, 782, 797, 813, 842, 882, 890, 928, 935], "ζ = 1/4*": [33, 36, 63, 76, 85, 97, 113, 124, 139, 146, 156, 171, 180, 191, 196, 208, 221, 224, 233, 243, 251, 267, 276, 283, 303, 310, 321, 323, 334, 342, 358, 368, 380, 383, 396, 404, 420, 448, 457, 521, 531, 606, 664, 669, 726, 743, 783, 804, 811, 847, 881, 903, 927, 941], "ζ = 1/2": [54, 59, 70, 74, 81, 113, 117, 122, 130, 141, 164, 169, 175, 189, 203, 216, 219, 226, 237, 239, 259, 267, 277, 286, 305, 308, 311, 321, 324, 342, 359, 368, 378, 389, 398, 408, 427, 449, 458, 525, 528, 606, 665, 671, 738, 743, 782, 808, 812, 847, 882, 916, 924, 949]}}, "density_of_states": {"bin_width_cm-1": 50, "percent_of_modes": [2, 6, 9, 10, 10, 9, 10, 9, 4, 3, 4, 1, 1, 3, 4, 3, 4, 4, 4, 1]}, "mean_frequency_cm-1": 391, "mean_frequency_by_element_cm-1": {"Mn": 190, "Cr": 280, "V": 383, "O": 419}, "debye_temperature_of_the_mean_frequency_K": 749, "widest_gap_cm-1": 51, "branch_groups": [{"branches": 37, "range_cm-1": [0, 430], "kinetic_energy_percent": {"O": 64, "V": 20}}, {"branches": 2, "range_cm-1": [441, 465], "kinetic_energy_percent": {"O": 76, "V": 16}}, {"branches": 2, "range_cm-1": [503, 545], "kinetic_energy_percent": {"O": 54, "V": 45}}, {"branches": 1, "range_cm-1": [578, 607], "kinetic_energy_percent": {"V": 55, "O": 45}}, {"branches": 10, "range_cm-1": [658, 916], "kinetic_energy_percent": {"O": 76, "V": 24}}, {"branches": 2, "range_cm-1": [924, 965], "kinetic_energy_percent": {"O": 80, "V": 20}}], "zero_point_energy_meV_per_atom": 72.6, "vibrational_free_energy_meV_per_atom": {"50 K": 72, "100 K": 71, "200 K": 61, "298 K": 45, "600 K": -41, "1000 K": -208}, "vibrational_entropy_J_per_K_mol_atoms": {"50 K": 1.5, "100 K": 5.1, "200 K": 12.9, "298 K": 19.5, "600 K": 34.0, "1000 K": 46.0}, "isochoric_heat_capacity_J_per_K_mol_atoms": {"50 K": 3.0, "100 K": 7.9, "200 K": 14.6, "298 K": 18.3, "600 K": 22.7, "1000 K": 24.0}, "isochoric_specific_heat_at_298_K_J_per_g_K": 0.656, "mean_on_site_force_constant_N_per_m": {"Mn": 143, "Cr": 284, "V": 666, "O": 230}, "rms_displacement_along_one_axis_at_298_K_Å": null, "rms_displacement_along_one_axis_at_0_K_Å": null, "rms_displacement_by_axis_at_298_K_Å": null}, "structure": {"cell": {"a": 5.746, "b": 6.678, "c": 6.763, "alpha": 83.78, "beta": 75.41, "gamma": 74.63}, "sites": [["Mn", "1a", 0, 0, 0], ["Cr", "1a", 0.496, 0.8293, 0.1708], ["V", "1a", 0.4803, 0.3041, 0.2961], ["V", "1a", 0.4895, 0.7136, 0.6928], ["V", "1a", 0.9824, 0.5261, 0.8861], ["V", "1a", 0.9934, 0.1184, 0.4721], ["O", "1a", 0.1262, 0.9465, 0.2836], ["O", "1a", 0.1848, 0.2931, 0.4412], ["O", "1a", 0.2741, 0.5454, 0.7493], ["O", "1a", 0.3955, 0.8718, 0.9062], ["O", "1a", 0.4633, 0.5416, 0.1888], ["O", "1a", 0.537, 0.823, 0.4516], ["O", "1a", 0.5754, 0.1137, 0.1258], ["O", "1a", 0.6876, 0.2509, 0.4582], ["O", "1a", 0.7888, 0.5445, 0.7243], ["O", "1a", 0.854, 0.7321, 0.05], ["O", "1a", 0.9905, 0.9956, 0.6956], ["O", "1a", 0.9994, 0.3006, 0.0223]], "relaxed_in": "r²SCAN+U (U = 1.7 eV on Mn, 1 eV on Cr and 1 eV on V)", "starting_structure": "a calculated one from the Alexandria database"}, "ground_state": {"method": "r²SCAN+U", "program": "dft", "energy_above_hull_meV_per_atom": 46, "magnetic_order": "antiferromagnetic"}, "notes_on_the_results": {"notes": ["With so small a gap the electrons are smeared by 0.15 eV, as a metal's are, which can put some of them across it.", "The band gap in r²SCAN+U is too small for Born charges, so the LO–TO splitting is left out near Γ, and the top of each band of modes may be too low. So may the highest frequency, and any gap between the bands may be too wide or not be real.", "No mode is imaginary at the wavevectors that were calculated. Between them the interpolation dips to 13i cm⁻¹ in a few modes, which is probably its own error. Calculated directly at q = (−1/8, 1/8, 1/8), where it gave 6i, the lowest mode is 35 cm⁻¹.", "The zone's boundary is listed only where a wave doubles the cell. The softest mode there has 58% of its kinetic energy on O and 41% on V. O moves furthest.", "The displacements are unsettled and may be far off, and the sums at 50 to 200 K are less sure than the rest, since they rest on the longest waves, which the interpolation makes too soft.", "The forces are those of its calculated antiferromagnetic order at 0 K.", "Its d or f orbitals are ordered, and how its modes split depends on which of their states the search found.", "The dispersion's lines are in the reciprocal axes of the conventional cell, and run from Γ up to the wave that doubles the primitive cell. A point with * is interpolated, which is least sure for the lowest branches, and can make a real mode imaginary. Here the interpolation may well make the lowest modes too soft. Without the LO–TO splitting, its longitudinal modes may be too low at ζ = 0, and any interpolated point is less sure.", "The remaining notes are on the crystal's structure and ground state.", "The crystal's relaxation began in space group C2 with 18 atoms in the primitive cell, and didn't keep that symmetry.", "Against the structure on which the magnetic orders were first compared, the lowest one's relaxation strains the crystal by up to 1.3% and shifts atoms by up to 0.09 Å."]}, "run_times": {"this_property": ["r²SCAN+U single point, 532 runs (spin-polarised): from 57 s (36 atoms, 128 k-points) to 22 min (72 atoms, 120 k-points) on 16 vCPUs, summing to 38 h.", "r²SCAN+U single point, 173 runs (spin-polarised): from 3.5 min (72 atoms, 120 k-points) to 25 min (288 atoms, 12 k-points) on 32 vCPUs, summing to 28 h.", "phonopy, phonon spectrum and thermal properties from given force constants (18 atoms): 2 s on 4 vCPUs (AMD EPYC).", "phonopy, phonon density of states from given force constants (18 atoms): 2 s on 4 vCPUs (AMD EPYC).", "phonopy, phonon dispersion from given force constants (18 atoms): 1 s on 4 vCPUs (AMD EPYC).", "Together these used 1503 vCPU-hours."]}}